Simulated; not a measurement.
{"formula": "Sr2MnSi2O7", "space_group": "P-42_1m", "property": "lattice thermal conductivity", "of": {"temperature_K": 600}, "method": {"name": "the phonons' Boltzmann equation with three-phonon, four-phonon and isotope scattering but none by spins, and wave-like tunnelling between branches, on forces from r²SCAN+U", "program": "The DFT code, phono3py 4.13 and FourPhonon 1.3, with our own scripts for the force constants", "known_error": "In our tests near 300 K, some in PBEsol, crystals that were too anharmonic for this method or had imaginary modes came out at 0.3 to 4 times the measured value."}, "notes": ["The forces are those of the antiferromagnetic state that was calculated, at 0 K. Heat that the spins carry is left out, and so is their scattering of phonons. That scattering would lower the lattice's part, above all where the spins are disordered. In our test at 300 K, MnF₂, MnO and MnTe, and NiO and Fe₂O₃ with a U, came out at 0.7 to 1.4 times their measured conductivities, but Cr₂O₃ at 3.4 times.", "An element's sites are numbered in the order in which the structure lists them.", "Wavevectors q are in the reciprocal axes of the conventional cell.", "The remaining notes are on the crystal's structure and ground state.", "In our tests on oxides of divalent Mn or Ni, the gap in r²SCAN with a U was mostly too narrow, by up to 1.8 eV.", "r²SCAN+U can choose the wrong magnetic order, or give one to a crystal that really has none."], "caution": "Some of these results are doubtful; see the notes after them.", "values": {"conductivity_W_per_m_K": null}, "structure": {"cell": {"a": 8.143, "c": 5.157}, "sites": [["Sr", "4e", 0.1665, 0.6665, 0.4938], ["Mn", "2a", 0, 0, 0], ["Si", "4e", 0.3633, 0.8633, 0.0616], ["O", "2c", 0, 0.5, 0.8336], ["O", "4e", 0.3601, 0.8601, 0.7511], ["O", "8f", 0.0784, 0.196, 0.7915]], "relaxed_in": "r²SCAN+U (U = 1.7 eV on Mn)", "starting_structure": "a measured one from the Crystallography Open Database"}, "ground_state": {"method": "r²SCAN+U", "program": "dft", "energy_above_hull_meV_per_atom": 0, "magnetic_order": "antiferromagnetic"}, "notes_on_the_results": {"notes": ["The conductivity isn't settled, since at 600 K the calculated widths of its phonons are on average 10.1% of their frequencies, and we trust this perturbation theory only up to 8%. The fitted force constants give no imaginary phonon.", "The solution itself came to 1.10 W/(m K), as a mean over directions. That and the figures below may be far off, and count as no values. In our tests, crystals that were too anharmonic mostly came out at 0.4 to 0.9 times their measured conductivities, but CuI at 4 times. The force constants were fitted to the forces in 58 randomly displaced supercells, with Born charges found by perturbation theory with PBEsol+U, on the crystal as relaxed in that, with a U of 3.9 eV on Mn.", "By direction, the solution came to 1.19 W/(m K) in the plane of a and b, and 0.93 along c.", "The heat capacity is 2.60 MJ/(m³ K). In displacements as large as classical thermal motion's, the cubic forces are 21% of the harmonic ones. The strongest bonds set that figure, which says little of a loosely held atom. Over all the modes, most of which carry little heat, the phonons' widths are on average 10.1% of their frequencies. Four-phonon collisions make 22% of the scattering of those that carry the heat.", "Half of the heat is carried by phonons below 48 cm⁻¹, and nine tenths below 325, in a spectrum that reaches 1064 and whose widest gap runs from 661 to 831. Half is carried by free paths of over 5.6 nm, in modes that hold 0.40% of the heat capacity. Half is carried by phonons that are faster than 2.9 km/s, and half by those that live longer than 2.2 ps. These medians follow whichever modes still carry the heat, so more scattering can raise them.", "By frequency, in steps of 100 cm⁻¹ from zero, the shares of the heat are 76, 10, 3, 1, 4 and 1%, with 5% above 600. By branch, counted from the lowest at each wavevector, the first 6 carry 20, 33, 17, 2, 1 and 1%, and the other 66 together 26%.", "These are the 8 modes with the largest shares of the heat on this mesh of 225 wavevectors, each with its number of equivalent wavevectors, its frequency, speed and lifetime, and their joint share: branch 2 at q = (1/5, 0, 0), ×4, 29 cm⁻¹, 3.3 km/s, 14 ps, 12.1%; branch 1 at q = (1/5, 0, 1/9), ×8, 34 cm⁻¹, 2.9 km/s, 6.5 ps, 7.1%; branch 3 at q = (1/5, 0, 0), ×4, 48 cm⁻¹, 5.3 km/s, 3.1 ps, 6.9%; branch 3 at q = (0, 0, 1/9), ×2, 43 cm⁻¹, 5.8 km/s, 5.1 ps, 5.6%; branch 2 at q = (1/5, 0, 1/9), ×8, 36 cm⁻¹, 3.1 km/s, 4.1 ps, 5.0%; branch 2 at q = (1/5, 1/5, 1/9), ×8, 44 cm⁻¹, 3.0 km/s, 3.9 ps, 4.0%; branch 3 at q = (1/5, 0, 1/9), ×8, 60 cm⁻¹, 4.5 km/s, 0.99 ps, 2.6%; branch 2 at q = (1/5, 1/5, 2/9), ×8, 58 cm⁻¹, 2.5 km/s, 3.4 ps, 2.1%. The modes nearest Γ also stand for the longer waves that the mesh misses, so their shares, and those of the lowest frequencies, depend on the mesh. The four-phonon rates are sampled at random, so the lifetime and share of a mode that is scattered mostly that way can be far off.", "It would be 17% higher without four-phonon scattering, the same with one isotope of each element, and the same by relaxation times, which treat every collision as resisting the flow. Tunnelling between modes gives 52% of it, or 0.57 W/(m K), which is left out of the shares of the heat above. Our own correction for the longest sound waves, which phono3py's mesh samples poorly, gives 10% of the conductivity. In grains of 100 nm, whose walls scatter every phonon, it is 1.04 W/(m K), or 95% as much. Of the heat in those grains, tunnelling aside, half is carried below 54 cm⁻¹ and nine tenths below 447, and the lowest three branches carry 67%. With the bulk crystal's tunnelling, the conductivity within such a grain is 1.12 W/(m K) along a, 1.12 along b and 0.88 along c. Tunnelling isn't calculated again for the mean values without four-phonon scattering, with one isotope of each element and in grains, but is held at 0.57 W/(m K).", "By the fitted force constants, the lowest optical mode at Γ is 73 cm⁻¹, moving the atoms mostly perpendicular to c, with 83% of its kinetic energy on Sr; and the lowest mode of the waves that double the cell, at X, is 55 cm⁻¹, with 43% of its kinetic energy on Sr, 32% on O (19% on O3), 13% on Mn and 12% on Si.", "At 600 K its phonons are strongly damped. Heat then also shifts their frequencies, which is left out, and can change the value by a third or more.", "A separate calculation of its harmonic spectrum, by frozen waves, found no imaginary mode at its own wavevectors."]}, "run_times": {"this_property": ["Drawing of randomly displaced supercells: 2 s on 4 vCPUs (Intel Xeon).", "r²SCAN+U single point, 35 runs (spin-polarised): from 11 s (72 atoms, 4 k-points) to 3.2 min (120 atoms, 2×2×2 k-mesh) on 16 vCPUs, summing to 20 min.", "r²SCAN+U single point, 24 runs (spin-polarised): from 30 s (72 atoms, 4 k-points) to 5.6 min (120 atoms, 4 k-points) on 4 vCPUs, summing to 39 min.", "r²SCAN+U single point, 3 runs (spin-polarised): from 3 s to 4 s (both of those: 120 atoms, 2 k-points) on one H100 GPU, summing to 11 s.", "PBEsol+U single point, 2 runs (24 atoms, spin-polarised): 12 s (24 k-points) and 31 s (128 k-points) on 4 vCPUs (AMD EPYC 9R45).", "PBEsol+U relaxation (24 atoms, 24 k-points, spin-polarised, 6 steps): 34 s on 4 vCPUs (Intel Xeon 6975P-C).", "PBEsol+U single point with band energies (24 atoms, 128 k-points, bands at 42 k-points, spin-polarised): 98 s on 4 vCPUs (Intel Xeon 6975P-C).", "PBEsol+U single point with band energies (24 atoms, 128 k-points, bands at 6 k-points, spin-polarised): 14 s on 16 vCPUs (AMD EPYC).", "PBEsol+U DFPT permittivity and Born charges with their ground state (24 atoms, 24 k-points, 96-point k-mesh for the field's response in a reduced basis, spin-polarised): 2.2 min on 16 vCPUs (Intel Xeon).", "phono3py and FourPhonon, phonon Boltzmann transport with three-phonon scattering and randomly sampled four-phonon processes, after a fit of force constants to given forces (24 atoms, 225 three-phonon q-points): 4.2 min on 16 vCPUs (AMD EPYC).", "Together these used 9.9 vCPU-hours and 11 s of an H100."]}}